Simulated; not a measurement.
{"formula": "KCuZrS3", "space_group": "Cmcm", "property": "point defect", "of": {"defect": "Ho on Cu's site"}, "method": {"name": "DD-RSH-CAM supercell at one k-point, with the atoms held where r²SCAN left them after a search in PBEsol, and corrected for its size, with the 4f electrons of Ho held in the core, as many as Ho³⁺ has", "program": "VASP 6.6.1, with our DFT code for the band gap and the permittivities, and pydefect 0.10.1 for the correction", "known_error": "This sort of defect wasn't checked systematically, but donors' levels deeper than 0.1 eV were 0.4 eV from measured ones on average, and anion vacancies' 0.2 eV; any level at which the 4f shell of Ho gains or loses an electron is missing, and so is any charge that needs one."}, "notes": ["Charges from +2 to 0 were calculated, in a supercell of 60 atoms whose images lie 9.8 Å apart. There, at one mean-value k-point, away from Γ, VASP relaxed ten defect structures with PBEsol, and then, with r²SCAN, the best at each charge that the defect held. A relaxation stops, often at its first step in the second functional, once it is predicted to gain under 4 meV more in the first or 8 meV in the second, and that gain is counted. One that runs out of steps may have up to 50 meV left. The size correction (after Kumagai and Oba) uses a static permittivity of 7 to 56 by axis.", "The 4f electrons of Ho are held in the core, so any band edge, level or trapping that they would bring is left out.", "Only the nearest neighbours are listed, so longer bonds may be left out.", "The remaining notes are on the crystal's structure and ground state.", "r²SCAN puts Cu's and Ag's filled d levels too high, so such a compound's gap is typically 0.6 to 1.1 eV too narrow, and can close."], "caution": "Some of these results are doubtful; see the notes after them.", "values": {"host_band_gap_eV": 1.91, "stable_charges": null, "transition_levels": [{"charges": "+2/+1", "above_valence_band_eV": null, "below_conduction_band_eV": null}, {"charges": "+1/0", "above_valence_band_eV": null, "below_conduction_band_eV": null}]}, "structure": {"cell": {"a": 3.753, "b": 14.108, "c": 9.807}, "sites": [["K", "4c", 0, 0.2557, 0.25], ["Cu", "4c", 0, 0.5342, 0.25], ["Zr", "4a", 0, 0, 0], ["S", "4c", 0, 0.9368, 0.25], ["S", "8f", 0, 0.379, 0.5544]], "relaxed_in": "r²SCAN", "starting_structure": "a calculated one from the Materials Project"}, "ground_state": {"method": "r²SCAN", "program": "our DFT code", "energy_above_hull_meV_per_atom": 0, "magnetic_order": "none"}, "notes_on_the_results": {"notes": ["VASP then ran DD-RSH-CAM on two of the defect's structures and on the perfect cell, with the atoms held. Those are the states that were stable in r²SCAN or might become so, and the hybrid hasn't tested any other charge. The valence-band top is the perfect cell's highest level, moved by r²SCAN's step from its k-point to the true top, and the gap of 1.9 eV is DD-RSH-CAM's by our DFT code. DD-RSH-CAM's share of exact exchange falls from 100% at short range to 14% at long range, which is the inverse of the crystal's electronic permittivity, and is half way between at 0.4 Å. Where a band edge is made of d levels whose shell isn't full, DD-RSH-CAM's gap can be far too wide: by 1 to 3 eV in the monoxides from MnO to NiO (Liu et al., 2020, J. Phys.: Condens. Matter 32, 015502). In our tests it is 0.7 eV too wide in TiO₂, whose shell is empty, and in LiCoO₂, whose cobalt has no moment, it is 6.5 eV where HSE06 gives 4.2. In our tests DD-RSH-CAM gives Cu₂O its measured gap, but makes those of CuCl, CuBr and CuI 0.5 to 0.8 eV too wide.", "As the Fermi level rises through the gap, the defect's charge seems to go from +2 to +1, then 0. (+2/+1) isn't settled: at a charge of +1, the study in r²SCAN, with self-interaction taken out, traps its electron, and the hybrid binds it less than that study does, and by under 0.6 eV if at all, on a structure from that study. (+1/0) isn't settled: at a charge of +1, the study in r²SCAN, with self-interaction taken out, traps its electron, and the hybrid binds it less than that study does, and by under 0.6 eV if at all, on a structure from that study. It isn't known whether the defect can turn negative.", "Counting from the valence-band top, the study from r²SCAN's energies, in HSE06's gap of 1.5 eV, has (+2/+1) at 1.12 eV; (+1/0) not settled. That puts (+2/+1) 0.37 eV below HSE06's conduction-band bottom. That study's energy at a charge of +1 isn't plain r²SCAN's, whose self-interaction tends to spread a carrier. The trapped electron's energy is taken from its orbital, as calculated in the same structure without that carrier. Not all of that study's levels are settled.", "At a charge of +2, it has 4 S at 2.48 to 2.50 Å, where Cu had 4 S at 2.28 to 2.33 Å.", "In DD-RSH-CAM some of the charge is in a band at a charge of +1, so that state is left out.", "With self-interaction taken out, the study in r²SCAN traps an electron 0.37 eV from the conduction-band bottom, at a charge of +1. Methods can differ by half an eV or more on such a carrier, even on one structure.", "These further numbers aren't settled. A state at a charge of +1 isn't counted, since some of the charge is in a band. If it is counted, then by DD-RSH-CAM's own states, at +2 and +1, (+2/+1) lies 0.20 eV below the conduction-band bottom. The energy of so spread an electron depends on the cell. At its one k-point, the perfect crystal's lowest empty level lies 0.15 eV above the conduction-band bottom, and the electron gains up to 0.23 eV by exchange with itself."]}, "run_times": {"this_property": ["Our DFT code, r²SCAN DFPT permittivity and Born charges with their ground state (12 atoms, 120 k-points, 675-point k-mesh for the density and further k-points of its own for the field's response): 1.8 min on 16 vCPUs (AMD EPYC).", "Our DFT code, RPA@r²SCAN dielectric matrix at one q-point with its ground state (12 atoms, 3 k-points, 1,083 empty bands, 150 eV screening cutoff): 16 s on 16 vCPUs (AMD EPYC).", "Our DFT code, DD-RSH-CAM single point (12 atoms, 81 k-points): 98 s on 16 vCPUs (AMD EPYC).", "Our DFT code, DD-RSH-CAM's screened stand-in single point with band energies (12 atoms, 81 k-points, bands at 2 k-points): 4.3 min on 16 vCPUs (Intel Xeon).", "Our DFT code, r²SCAN single point (12 atoms, 48 k-points): 14 s on 4 vCPUs (Intel Xeon Platinum 8375C).", "Our DFT code, HSE06 single point with band energies (12 atoms, 81 k-points, bands at 2 k-points): 2.0 min on 16 vCPUs (Intel Xeon).", "Our DFT code, r²SCAN single point with band energies (12 atoms, 80 k-points, bands at 4 k-points): 18 s on 4 vCPUs (Intel Xeon).", "Our DFT code, r²SCAN DFPT Γ-point phonons, permittivity and Born charges with their ground state (12 atoms, 120 k-points, 675-point k-mesh for the density and further k-points of its own for the field's response): 2.8 min on 16 vCPUs (AMD EPYC).", "pydefect, finite-size charge corrections, 11 runs: 2 to 7 s each on 4 vCPUs, summing to 41 s.", "Its runs, timed or not, include those on the perfect crystal, and the semilocal search for the defect's structures."]}}